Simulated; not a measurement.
{"formula": "Cs2TlMnCl6", "space_group": "Fm-3m", "property": "altermagnetism and spin splitting", "method": {"name": "r²SCAN+U+rVV10 (U = 1.7 eV on Mn)", "program": "dft", "known_error": "Its classing of a given order agreed with a second analysis for all 137 antiferromagnets in our tests, so it is as sure as the calculated order and structure."}, "notes": ["These values belong to the calculated collinear order, which may well not be the real one, and another order would have others.", "The values leave out spin–orbit coupling.", "The remaining notes are on the crystal's structure and ground state.", "r²SCAN+U+rVV10 can choose the wrong magnetic order, or give one to a crystal that really has none."], "caution": "The crystal's structure or ground state is in some doubt; see the notes after the results.", "values": {"is_altermagnet": false, "largest_spin_moment_within_a_sphere_μB": 4.27}, "structure": {"cell": {"a": 10.568}, "sites": [["Cs", "8c", 0.25, 0.25, 0.25], ["Tl", "4a", 0, 0, 0], ["Mn", "4b", 0.5, 0.5, 0.5], ["Cl", "24e", 0.2665, 0, 0]], "relaxed_in": "r²SCAN+U+rVV10 (U = 1.7 eV on Mn)", "starting_structure": "a calculated one from the Alexandria database"}, "ground_state": {"method": "r²SCAN+U+rVV10", "program": "dft", "energy_above_hull_meV_per_atom": 33, "magnetic_order": "antiferromagnetic"}, "notes_on_the_results": {"notes": ["In the calculated order, spins are opposed in 2/3 of the Mn–Mn pairs at 7.47 Å and in none at 10.57 Å. The real crystal's pattern can be another.", "It isn't an altermagnet, since a translation takes one spin's atoms to the other's, which makes the two spins' bands the same at every k-point. None of the orders that were searched is one.", "The remaining notes are on the crystal's structure and ground state.", "In its magnetic order, a distortion strains the crystal by up to 0.2%, which is averaged out in the structure that is given.", "The crystal comes out as a metal with its U, which suits insulators: a U favours moments, and an order of charges or orbitals that would open a gap can be missed."]}}